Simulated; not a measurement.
{"formula": "CuPF6", "space_group": "Fm-3m", "property": "elastic stiffness", "method": {"name": "r²SCAN, from the stresses under strains of about 1% with the atoms relaxed, at 0 K", "program": "dft", "known_error": "In our tests of r²SCAN on semiconductors and insulators without moments, the bulk modulus was typically 6% from the measured one (167 crystals), and the shear modulus 4%, mostly too high (57)."}, "notes": ["The constants are the independent ones, in Voigt's notation.", "The first three moduli are a polycrystal's, as Hill's means of Reuss's and Voigt's bounds, and they give the sound speeds and the Debye temperature. The hydrostatic bulk modulus is a single crystal's, in the limit of zero pressure. The minimum conductivity is Cahill's estimate of what vibrations alone would carry in the same solid fully disordered, at high temperature, and isn't the crystal's.", "An elastically stable crystal can still have unstable vibrations.", "The remaining notes are on the crystal's structure and ground state.", "r²SCAN puts Cu's and Ag's filled d levels too high, so such a compound's gap is typically 1 to 2 eV too narrow, and can close."], "structure": {"cell": {"a": 7.663}, "sites": [["Cu", "4a", 0, 0, 0], ["P", "4b", 0.5, 0.5, 0.5], ["F", "24e", 0.2886, 0, 0]], "relaxed_in": "r²SCAN", "starting_structure": "a calculated one from the Alexandria database"}, "values": {"bulk_modulus_GPa": 43.1, "shear_modulus_GPa": 4.2, "young_modulus_GPa": 12.1, "poisson_ratio": 0.45, "elastically_stable": true, "elastic_constants_GPa": {"C11": 52.8, "C12": 38.3, "C44": 2.8}, "density_g_per_cm3": 3.08, "hydrostatic_bulk_modulus_GPa": 43.1, "bulk_modulus_bounds_GPa": [43.1, 43.1], "shear_modulus_bounds_GPa": [3.8, 4.6], "universal_anisotropy_index": 1.1, "bulk_over_shear_modulus": 10.3, "young_moduli_along_x_y_z_GPa": [20.6, 20.6, 20.6], "linear_compressibilities_along_x_y_z_per_TPa": [7.73, 7.73, 7.73], "longitudinal_sound_speed_km_per_s": 3.98, "transverse_sound_speed_km_per_s": 1.17, "mean_sound_speed_km_per_s": 1.33, "debye_temperature_K": 164, "minimum_lattice_thermal_conductivity_W_per_m_K": 0.6}, "ground_state": {"method": "r²SCAN", "program": "dft", "energy_above_hull_meV_per_atom": 106, "magnetic_order": "none"}, "run_times": {"this_property": ["r²SCAN relaxation in a fixed cell for the elastic constants, 3 runs (8 atoms, 6×6×6 k-mesh): from 5 s (1 step) to 27 s (4 steps) on 4 vCPUs, summing to 40 s."]}}